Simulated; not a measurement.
{"formula": "Sr3V(BO3)3", "space_group": "R-3", "property": "magnetic ordering temperature, exchange couplings and magnons", "method": {"name": "r²SCAN+U (U = 1 eV on V) fit to collinear orders' energies, with a classical Monte Carlo", "program": "The DFT code and UppASD 6.0.2", "known_error": "On oxides and fluorides with a U it was mostly too low, and came within a quarter of the measured ordering temperature for 7 of 9 in our first test but only 1 of 11 in a second, where it gave 0.1 to 2 times the measured one, and it was far too high for a ferromagnetic iodide."}, "notes": ["These values belong to the calculated collinear order, which may well not be the real one, and another order would have others.", "The couplings are from the energies of collinear orders, with the relaxed crystal held. 14 runs were made, in cells of up to 64 atoms. The k-meshes have 18 to 27 points.", "The Curie–Weiss temperature is much rougher than an ordering temperature, and can have the wrong sign where couplings compete.", "A coupling's neighbours are the number of such pairs that an atom of its first site has, on average.", "With the same couplings, quantum spins S would have mean-field and Curie–Weiss temperatures (S + 1)/S times as large as these classical ones.", "With a U the couplings and magnons may still be too strong. Classical spins order too low, which can hide that in the temperature.", "An element's sites are numbered as they come in the structure.", "The remaining notes are on the crystal's structure and ground state.", "In our tests on oxides, the gap in r²SCAN with a U missed measured ones by 0.5 eV on average, and was about as often too wide as too narrow.", "r²SCAN+U can choose the wrong magnetic order, or give one to a crystal that really has none."], "caution": "Some of these results are doubtful; see the notes after them.", "structure": {"cell": {"a": 12.002, "c": 9.068}, "sites": [["Sr", "18f", 0.0397, 0.4721, 0.306], ["V", "3a", 0, 0, 0], ["V", "3b", 0, 0, 0.5], ["B", "18f", 0.0551, 0.1875, 0.2319], ["O", "18f", 0.0099, 0.2652, 0.1838], ["O", "18f", 0.0276, 0.8796, 0.1383], ["O", "18f", 0.0486, 0.159, 0.3809]], "relaxed_in": "r²SCAN+U (U = 1 eV on V)", "starting_structure": "a guess, made by putting other elements into another crystal's structure, and relaxing or resizing it with learned potentials"}, "values": {"curie_temperature_K": null, "mean_field_temperature_K": 6.4, "curie_weiss_temperature_K": 6.4, "model_keeps_the_order": true, "magnon_bandwidth_meV": 3.3, "spin_wave_stiffness_meV_Å2": 0.72, "exchange_stiffness_pJ_per_m": 0.0, "mean_spins_with_what_they_induce_μB": {"V1": 2.0, "V2": 2.0}, "chief_couplings": [{"pair": "V1–V2", "distance_Å": 4.53, "neighbours": 2, "J_meV": 0.82}, {"pair": "V1–V2", "distance_Å": 7.09, "neighbours": 6, "J_meV": 0.0}, {"pair": "V1–V1", "distance_Å": 7.56, "neighbours": 6, "J_meV": -0.01}, {"pair": "V2–V2", "distance_Å": 7.56, "neighbours": 6, "J_meV": 0.01}]}, "ground_state": {"method": "r²SCAN+U", "program": "dft", "energy_above_hull_meV_per_atom": 0, "magnetic_order": "ferromagnetic", "kind_of_order_is_decided_in_this_method": false}, "notes_on_the_results": {"notes": ["They are fitted to E = −Σ J e·e over pairs of unit vectors, so a positive J favours parallel spins. There are 7 couplings, out to 9.2 Å, which take in those of longer bonds. Of the couplings, 3 are too small to tell from none, and taken as none. The fit has no separate term for one bond within that reach, at 9.20 Å, so its coupling is either missing or taken in by others. The fit misses the energies by 0.00 meV per spin, where those energies span 1.7 meV per spin.", "All of one atom's couplings add up to: V1 +1.60, V2 +1.71 meV.", "In the model this order is stable against every small turn, so no spiral, canting or other order lies lower.", "In a classical Monte Carlo (UppASD) it orders at 0.79 K, against 6.4 K in mean field. Its couplings of over a twentieth of the strongest join the spins only into chains. The Monte Carlo's figure then rests on what little holds the order together, and on the shape of the sample that was simulated, so it isn't given as a value. Whether and where the real crystal orders would also depend on quantum fluctuations and on the anisotropy, which is left out.", "The magnons are from linear spin-wave theory without anisotropy. Their stiffness is the geometric mean of three principal values that run from 0.15 to 17 meV Å².", "The remaining notes are on the crystal's structure and ground state.", "The magnetic order is undecided, since the lowest states are too close to rank with confidence."]}, "run_times": {"this_property": ["r²SCAN+U single point, 12 runs (64 atoms, spin-polarised): from 18 s (3×3×3 k-mesh) to 53 s (18 k-points) on 16 vCPUs (AMD EPYC), summing to 6.9 min.", "r²SCAN+U single point, 2 runs (32 atoms, 3×3×3 k-mesh, spin-polarised): 20 to 21 s each on 4 vCPUs (AMD EPYC).", "UppASD, classical Heisenberg Monte Carlo temperature scan with the model's ground state and spin waves (2 spins and 14 couplings per cell, supercells of some thousands of spins): 32 s on 16 vCPUs (AMD EPYC).", "Together these used 2.0 vCPU-hours."]}}